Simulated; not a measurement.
{"formula": "BaIrO3", "space_group": "C2/m", "property": "magnetocrystalline anisotropy and orbital moments", "method": {"name": "r²SCAN with spin–orbit coupling, by second variation with a local stand-in for r²SCAN's exchange–correlation kernel in the spins' response", "program": "dft", "known_error": "On 20 ferromagnetic metals in our tests, given their measured structures and orders, it had the measured easy direction for 15 and the anisotropy constant within a factor of two for 10, but another order can reverse its sign."}, "notes": ["These values belong to the calculated collinear order, which may well not be the real one, and another order would have others.", "The finest k-mesh has 784 points, with 226 empty bands and a smearing of 0.1 eV.", "The remaining notes are on the crystal's structure and ground state.", "A real form can lie above another if it is made at high pressure or temperature. DFT can also misrank two forms, as r²SCAN puts rutile above anatase, and hcp Co above bcc.", "Without a U, r²SCAN can turn an insulating oxide or halide with moments into a metal.", "r²SCAN can give a metal moments that are too large, or that the real one lacks, and can choose the wrong order."], "caution": "The crystal's structure or ground state is in some doubt; see the notes after the results.", "values": {"anisotropy_constant_MJ_per_m3": null}, "structure": {"cell": {"a": 10.083, "b": 5.759, "c": 14.894, "beta": 103.37}, "sites": [["Ba", "4i", 0.1339, 0, 0.426], ["Ba", "4i", 0.2708, 0, 0.7488], ["Ba", "4i", 0.3525, 0, 0.0765], ["Ir", "2a", 0, 0, 0], ["Ir", "2d", 0, 0.5, 0.5], ["Ir", "4i", 0.0366, 0, 0.174], ["Ir", "4i", 0.4222, 0, 0.3257], ["O", "4i", 0.1425, 0, 0.9239], ["O", "4i", 0.2146, 0, 0.27], ["O", "4i", 0.3855, 0, 0.596], ["O", "8j", 0.0471, 0.251, 0.7616], ["O", "8j", 0.1023, 0.232, 0.0935], ["O", "8j", 0.1137, 0.2601, 0.5836]], "relaxed_in": "r²SCAN", "starting_structure": "a measured one from the Crystallography Open Database"}, "ground_state": {"method": "r²SCAN", "program": "dft", "energy_above_hull_meV_per_atom": 11, "magnetic_order": "antiferromagnetic", "kind_of_order_is_decided_in_this_method": false}, "notes_on_the_results": {"notes": ["None of the figures below is given as a value, since it is an oxide or a halide that comes out as a metal, which is often false and then spoils the anisotropy.", "Spin–orbit coupling is added to the collinear state by second variation. In r²SCAN the spin moments within atomic spheres are Ir3 ±0.28, Ir4 ±0.24, O2 ±0.05, O4 ±0.10, O5 ±0.04 μB.", "The easiest direction comes out as [101]. Spins along [1 0 −0.36] cost 2.80 meV per magnetic atom more, and along b, the hardest, 5.25. The barrier between the first two is K = 4.27 MJ/m³, to within about 2.19 from the k-points and their smearing.", "Orbital moments within atomic spheres, in second variation, with the spins along [101] and then along [1 0 −0.36], and positive where parallel to the atom's spin: Ir3 0.118 and 0.054; Ir4 0.121 and 0.035; O1 0.007 and 0.005; O2 0.020 and 0.005; O3 0.007 and 0.004; O4 0.015 and 0.010; O5 0.008 and 0.004; O6 0.009 and 0.002 μB.", "In the calculated order, spins are parallel out to 4.02 Å, and opposed in all of the Ir3–Ir3 pairs at 5.06 Å and in all of the Ir4–Ir4 pairs at 5.07 Å. An element's sites are numbered as they come in the structure. The real crystal's pattern can be another.", "The remaining notes are on the crystal's structure and ground state.", "The crystal lies 11 meV per atom above another structure of this formula, one from our own calculations in space group Pnma.", "The magnetic order is undecided, since the lowest states are too close to rank with confidence."]}, "run_times": {"this_property": ["r²SCAN single point with force-theorem magnetic anisotropy, 2 runs (30 atoms, 98 k-points, spin-polarised): 6.2 min and 33 min (784-point k-mesh for the non-self-consistent bands) on 16 vCPUs.", "pymatgen, Ewald sums of magnetic dipoles: 1 s on 4 vCPUs (AMD EPYC).", "Together these used 11 vCPU-hours."]}}